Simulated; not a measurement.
{"formula": "ZnB12O14(OH)10", "space_group": "P2_1/c", "property": "relaxed structure and ground state", "method": {"name": "revPBE+D3", "program": "dft", "in_general": "The crystal is relaxed with density functional theory in a plane-wave PAW code, using revPBE+D3, with spin. That is revPBE, a GGA functional, with the D3(BJ) correction for dispersion forces. DFT starts from a learned potential's guess (PET-MAD or PET-OMat) where that lies near the starting structure, and from the starting structure too where the guess goes far. A few collinear magnetic orders are tried wherever a moment survives, and the relaxation keeps the starting symmetry unless such an order lowers it. All this is at 0 K, for perfectly ordered crystals, without zero-point energy, spin–orbit coupling or a Hubbard U."}, "structure": {"cell": {"a": 11.58, "b": 8.615, "c": 8.725, "beta": 102.43}, "sites": [["Zn", "2a", 0, 0, 0], ["H", "4e", 0.1829, 0.1184, 0.3489], ["H", "4e", 0.2121, 0.6389, 0.5065], ["H", "4e", 0.2602, 0.592, 0.0618], ["H", "4e", 0.3226, 0.2226, 0.7008], ["H", "4e", 0.4102, 0.0939, 0.9273], ["B", "4e", 0.0212, 0.2483, 0.7518], ["B", "4e", 0.0844, 0.5173, 0.203], ["B", "4e", 0.1464, 0.2027, 0.5569], ["B", "4e", 0.2823, 0.0425, 0.1386], ["B", "4e", 0.347, 0.5993, 0.8927], ["B", "4e", 0.4726, 0.5948, 0.7079], ["O", "4e", 0.0105, 0.0793, 0.768], ["O", "4e", 0.0506, 0.2131, 0.1011], ["O", "4e", 0.0822, 0.6746, 0.2213], ["O", "4e", 0.1307, 0.2019, 0.3819], ["O", "4e", 0.1586, 0.4558, 0.1148], ["O", "4e", 0.1879, 0.5331, 0.5239], ["O", "4e", 0.2652, 0.217, 0.1175], ["O", "4e", 0.2733, 0.0072, 0.3015], ["O", "4e", 0.323, 0.654, 0.0303], ["O", "4e", 0.3981, 0.0041, 0.1097], ["O", "4e", 0.4207, 0.137, 0.8261], ["O", "4e", 0.4472, 0.848, 0.3457]], "relaxed_in": "revPBE+D3", "starting_structure": "a measured one from the Crystallography Open Database", "before_relaxation": {"space_group": "P2_1/c", "cell": {"a": 11.562, "b": 8.581, "c": 8.677, "beta": 102.61}, "sites": [["Zn", "2a", 0, 0, 0], ["H", "4e", 0.1726, 0.133, 0.361], ["H", "4e", 0.201, 0.619, 0.493], ["H", "4e", 0.2822, 0.594, 0.0649], ["H", "4e", 0.3103, 0.233, 0.683], ["H", "4e", 0.4172, 0.1012, 0.911], ["B", "4e", 0.0218, 0.2497, 0.7535], ["B", "4e", 0.0848, 0.5156, 0.2047], ["B", "4e", 0.147, 0.2046, 0.5599], ["B", "4e", 0.2821, 0.0395, 0.1416], ["B", "4e", 0.3512, 0.5973, 0.8976], ["B", "4e", 0.4724, 0.596, 0.7087], ["O", "4e", 0.0118, 0.0806, 0.7706], ["O", "4e", 0.0515, 0.2113, 0.1034], ["O", "4e", 0.0814, 0.6727, 0.2213], ["O", "4e", 0.1302, 0.2005, 0.3848], ["O", "4e", 0.1601, 0.4531, 0.1195], ["O", "4e", 0.1858, 0.5353, 0.5293], ["O", "4e", 0.2643, 0.2136, 0.1195], ["O", "4e", 0.2756, 0.0048, 0.3054], ["O", "4e", 0.3314, 0.6498, 0.037], ["O", "4e", 0.3965, 0.0004, 0.111], ["O", "4e", 0.4225, 0.1394, 0.8262], ["O", "4e", 0.4498, 0.8497, 0.3487]]}}, "values": {"volume_Å3_per_atom": 9.04, "density_g_per_cm3": 2.3, "formation_energy_eV_per_atom": -1.854, "band_gap_eV": 6.08, "least_direct_gap_eV": 6.08, "magnetic_order": "none"}, "measured": ["The calculation began from the structure of COD 1562654 (Yang et al., Journal of Solid State Chemistry, 2013, doi:10.1016/j.jssc.2013.02.017)."], "notes_on_the_results": {"notes": ["Relaxed ZnB₁₂O₁₄(OH)₁₀: space group P2_1/c, 94 atoms in the primitive cell, 9.04 Å³ per atom, 2.30 g/cm³", "Neighbours: Zn has 6 O (2 at 2.07 and 4 at 2.16 Å) [ZnO₆ octahedron, angles 83 to 97°]. H1 and H4 have 1 O at 1.02 Å, and face 1 O at 1.54 to 1.58 Å (O–H···O 173 to 175°). H2 has 1 O at 0.97 Å, and faces 1 O at 2.18 Å (O–H···O 159°). H3 and H5 have 1 O at 0.99 Å, and face 1 O at 1.79 to 1.80 Å (O–H···O 172 to 176°). B1, B3 and B4 have 4 O at 1.43 to 1.57 Å. B2, B5 and B6 have 3 O at 1.37 to 1.40 Å. O1 and O2 have 2 B at 1.40 to 1.47 Å (118 to 119° apart) and 1 Zn at 2.07 to 2.16 Å. O3, O5, O8, O10 and O12 have 2 B at 1.37 to 1.48 Å (119 to 122° apart). O4 and O7 have 1 H at 1.02 Å and 2 B at 1.50 to 1.57 Å (B–O–B 125 to 130°). O6 has 1 H at 0.97 Å, 1 B at 1.47 Å and 1 Zn at 2.16 Å (B–O–Zn 127°). O9 and O11 have 1 H at 0.99 Å and 1 B at 1.37 to 1.38 Å.", "The strongest bonds, judged by their lengths, form layers, and the shortest contact between those is H–O at 1.58 Å. Between atoms other than H it is O–O at 2.59 Å.", "DFT ends in this structure both from the starting structure and from a learned potential's guess.", "Formation energy: −1.854 eV per atom, from hcp Zn (space group P6_3/mmc), H₂ molecules, α-rhombohedral B (space group R-3m) and O₂ molecules.", "Magnetism: no moments survive from a start with parallel spins.", "Band gap (revPBE+D3): 6.08 eV, direct, at Γ. The valence bands are as high at the zone-boundary point k = (0.5, 0, 0), to within 0.01 eV. Here k is in the reciprocal axes of the conventional cell."]}, "run_times": {"this_calculation": ["The learned potential PET-MAD, first guess at the structure, which DFT may not use (94 atoms): 59 s on 4 vCPUs (AMD EPYC).", "revPBE+D3 single point, 2 runs (94 atoms, 12 k-points, spin-polarised): 16 to 21 s each on 16 vCPUs.", "revPBE+D3 relaxation, 3 runs (94 atoms): from 34 s (12 k-points, 9 steps) to 47 s (12 k-points, 10 steps) on 16 vCPUs (AMD EPYC), summing to 2.0 min.", "revPBE+D3 single point with band energies, 2 runs (94 atoms, 12 k-points): 14 s (bands at 10 k-points) and 27 s (bands at 50 k-points) on 16 vCPUs (AMD EPYC).", "s-dftd3, D3 dispersion energies at several volumes (94 atoms): 1 s on 4 vCPUs (Intel Xeon).", "Together these used 57 vCPU-minutes."]}}